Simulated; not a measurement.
{"formula": "Ca2Sn", "space_group": "P6_3/mmc", "property": "plasma frequency and Fermi velocity", "method": {"name": "r²SCAN", "program": "The DFT code and BoltzTraP2 26.3.1", "known_error": "In our tests on 28 metals, its plasma frequencies missed the measured ones by 13% in the median and were mostly too high, most of all in the magnets Fe and FeSn, at 1.7 and 2.6 times the measured."}, "notes": ["BoltzTraP2 interpolated the bands from 231 irreducible k-points. The sums over the Fermi surface are at 300 K, without spin–orbit coupling. The plasma frequency is Drude's, unscreened. All electrons are taken to have one mean free path λ, which isn't calculated. Correlations that make electrons heavier are left out."], "caution": "Some of these results are doubtful; see the notes after them.", "structure": {"cell": {"a": 5.378, "c": 7.194}, "sites": [["Ca", "2a", 0, 0, 0], ["Ca", "2c", "1/3", "2/3", 0.25], ["Sn", "2d", "1/3", "2/3", 0.75]], "relaxed_in": "r²SCAN", "starting_structure": "a calculated one from the Alexandria database"}, "values": {"plasma_frequency_eV": 1.47, "rms_fermi_velocity_1e5_m_per_s": 5.19, "resistivity_times_mean_free_path_1e-16_ohm_m2": 123, "lowest_plasma_frequency_eV": 1.43, "highest_plasma_frequency_eV": 1.52, "resistivity_times_mean_free_path_along_best_axis_1e-16_ohm_m2": 120, "resistivity_times_mean_free_path_along_worst_axis_1e-16_ohm_m2": 124}, "ground_state": {"method": "r²SCAN", "program": "dft", "energy_above_hull_meV_per_atom": 18, "magnetic_order": "none"}, "notes_on_the_results": {"notes": ["The plasma frequency is 1.43 eV in the ab plane and 1.52 along c, with a root mean square of 1.47. On their own k-mesh, these sums have 0.092 states per eV and atom at the Fermi level.", "The resistivity times λ is 124 × 10⁻¹⁶ Ω m² in the ab plane and 120 along c, with a harmonic mean of 123.", "In this method it has few carriers, whose number rests on a slight overlap of the bands, so these figures are only rough.", "The remaining notes are on the crystal's structure and ground state.", "The crystal lies 18 meV per atom above another structure of this formula, one from the Materials Project in space group Pnma."]}, "run_times": {"this_property": ["r²SCAN single point with band energies, 2 runs (6 atoms, 384 k-points): 10 s (bands at 48 k-points) and 10 s (bands at 95 k-points) on 4 vCPUs (AMD EPYC).", "r²SCAN single point with band energies, 3 runs (6 atoms, 384 k-points): from 8 s (bands at 231 k-points) to 13 s (bands at 320 k-points) on 16 vCPUs (Intel Xeon), summing to 34 s.", "BoltzTraP2, band interpolation and Boltzmann transport, 3 runs (6 atoms, 2 bands): from 3 s (48 irreducible k-points) to 3 s (231 irreducible k-points) on 4 vCPUs (AMD EPYC), summing to 9 s.", "Together these used 11 vCPU-minutes."]}}